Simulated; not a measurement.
{"formula": "HfZrRhPd", "space_group": "F-43m", "property": "relaxed structure and formation energy", "method": {"name": "r²SCAN", "program": "dft", "known_error": "On alloys and other crystals with few anions or none in our tests, it missed measured formation enthalpies by 0.05 eV per atom and volumes by 1.5% on average. Its competing phases and elements may have used any of our builds. Put on one zero, their energies agreed within 0.13 meV per atom in nine of ten, but about one magnetic run in fifty ended in another state."}, "notes": ["A learned potential took the relaxation's first steps, and DFT finished it. No distortion of lower symmetry was looked for, except any that an order of spins or orbitals brings, so the crystal may be unstable against one.", "The values with spin–orbit coupling rest on a further run, with no atom moved. All the others leave it out.", "The hull is built from a list of measured and predicted phases of these elements, in the same method. Most of those were relaxed by a learned potential and then loosely by DFT, which in a few left the potential's cell as it was.", "In our tests the cohesive energies of 22 transition metals missed by 0.4 eV per atom on average, and a compound carries its elements' errors in proportion.", "The states at the Fermi level are averaged over about 0.1 eV.", "Our list of phases has no other structure of this formula, so none was compared."], "structure": {"cell": {"a": 6.591}, "sites": [["Hf", "4a", 0, 0, 0], ["Zr", "4b", 0.5, 0.5, 0.5], ["Rh", "4c", 0.25, 0.25, 0.25], ["Pd", "4d", 0.75, 0.75, 0.75]], "relaxed_in": "r²SCAN", "before_relaxation": {"source": "a calculated one from the Alexandria database", "space_group": "F-43m", "cell": {"a": 6.625}, "sites": [["Hf", "4a", 0, 0, 0], ["Zr", "4b", 0.5, 0.5, 0.5], ["Rh", "4c", 0.25, 0.25, 0.25], ["Pd", "4d", 0.75, 0.75, 0.75]]}}, "values": {"formation_energy_eV_per_atom": -0.71, "energy_above_hull_meV_per_atom": 103, "cohesive_energy_eV_per_atom": 6.11, "band_gap_eV": 0.0, "states_at_fermi_level_per_eV_per_atom": 0.83, "unenhanced_sommerfeld_coefficient_mJ_per_K2_per_mol_of_atoms": 1.95, "density_g_per_cm3": 11.12, "volume_Å3_per_atom": 17.89, "magnetic_order": "none", "formation_energy_with_spin_orbit_eV_per_atom": -0.712, "band_gap_with_spin_orbit_eV": 0.0, "states_at_fermi_level_with_spin_orbit_per_eV_per_atom": 0.83, "dimensions_of_bonding": 3, "is_polar": false, "nearest_neighbours_Å": {"Hf–Pd": 2.85, "Hf–Rh": 2.85, "Zr–Rh": 2.85}, "neighbours": {"Hf": "4 Rh at 2.85 Å, 4 Pd at 2.85 Å and 6 Zr at 3.30 Å", "Zr": "4 Rh at 2.85 Å, 4 Pd at 2.85 Å and 6 Hf at 3.30 Å", "Rh": "4 Hf at 2.85 Å, 4 Zr at 2.85 Å and 6 Pd at 3.30 Å", "Pd": "4 Hf at 2.85 Å, 4 Zr at 2.85 Å and 6 Rh at 3.30 Å"}, "lowest_mixture_of_other_formulas": [{"formula": "ZrPd", "space_group": "Cmcm", "share_of_atoms": 0.5, "formation_energy_eV_per_atom": -0.68, "structure_is_from": "the Materials Project"}, {"formula": "HfRh", "space_group": "Cmcm", "share_of_atoms": 0.5, "formation_energy_eV_per_atom": -0.946, "structure_is_by_analogy": true}], "energy_above_that_mixture_meV_per_atom": 103}, "notes_on_the_results": {"notes": ["The formation energy is relative to hcp Hf, ω-Zr (lower in r²SCAN than its usual form), fcc Rh and fcc Pd (ferromagnetic in r²SCAN, unlike the real metal; the moments lower that metal by about 10 meV per Pd atom).", "No lower state came from starting with parallel or opposed spins."]}, "run_times": {"relaxation_and_ground_state": ["The learned potential PET-MAD, first guess at the structure, which DFT may not use (4 atoms): 11 s on 4 vCPUs (AMD EPYC).", "r²SCAN single point, 15 runs: from 6 s (4 atoms, 8×8×8 k-mesh, light settings) to 32 s (8 atoms, 216 k-points, spin-polarised, light settings) on 4 vCPUs (Intel Xeon), summing to 3.5 min.", "r²SCAN relaxation, 2 runs (4 atoms, 4 steps): 10 s (8×8×8 k-mesh) and 32 s (14×14×14 k-mesh) on 4 vCPUs (Intel Xeon).", "r²SCAN single point with band energies (4 atoms, 9×9×9 k-mesh, bands at 108 k-points): 20 s on 4 vCPUs (Intel Xeon).", "r²SCAN single point with density of states (4 atoms, 2,000 k-points): 22 s on 4 vCPUs (Intel Xeon).", "r²SCAN+SOC single point with density of states (4 atoms, 2,000 k-points): 19 s on 16 vCPUs (Intel Xeon).", "Together these used 25 vCPU-minutes."]}}